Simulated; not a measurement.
{"formula": "SrY2O4", "space_group": "Fd-3m", "property": "relaxed structure and formation energy", "method": {"name": "r²SCAN", "program": "dft", "known_error": "On oxides and halides in our tests, it missed measured formation enthalpies by 0.07 eV per atom and volumes by 1% on average. Its competing phases and elements may have used any of our builds. Put on one zero, their energies agreed within 0.13 meV per atom in nine of ten, but about one magnetic run in fifty ended in another state."}, "notes": ["A learned potential took the relaxation's first steps, and DFT finished it. No distortion of lower symmetry was looked for, except any that an order of spins or orbitals brings, so the crystal may be unstable against one.", "The hull is built from a list of measured and predicted phases of these elements, in the same method. Most of those were relaxed by a learned potential and then loosely by DFT, which in a few left the potential's cell as it was.", "In our tests the cohesive energies of 22 transition metals missed by 0.4 eV per atom on average, and a compound carries its elements' errors in proportion.", "The formation energy is relative to fcc Sr (ferromagnetic in r²SCAN, unlike the real metal; the moments lower that metal by about 8 meV per Sr atom), hcp Y (ferromagnetic in r²SCAN, unlike the real metal; the moments lower that metal by about 40 meV per Y atom) and O₂ molecules.", "The gap in r²SCAN is typically 20 to 30% too narrow, by our tests."], "structure": {"origin_choice": 2, "cell": {"a": 9.78}, "sites": [["Sr", "8a", 0.125, 0.125, 0.125], ["Y", "16d", 0.5, 0.5, 0.5], ["O", "32e", 0.2669, 0.2669, 0.2669]], "relaxed_in": "r²SCAN", "before_relaxation": {"source": "a calculated one from the Open Quantum Materials Database", "space_group": "Fd-3m", "origin_choice": 2, "cell": {"a": 9.779}, "sites": [["Sr", "8a", 0.125, 0.125, 0.125], ["Y", "16d", 0.5, 0.5, 0.5], ["O", "32e", 0.2663, 0.2663, 0.2663]]}}, "values": {"formation_energy_eV_per_atom": -3.6, "energy_above_hull_meV_per_atom": 26, "cohesive_energy_eV_per_atom": 6.66, "band_gap_eV": 4.34, "gap_is_direct": false, "least_direct_gap_eV": 4.59, "density_g_per_cm3": 4.68, "volume_Å3_per_atom": 16.7, "magnetic_order": "none", "dimensions_of_bonding": 3, "is_polar": false, "nearest_neighbours_Å": {"Y–O": 2.29, "Sr–O": 2.4}, "neighbours": {"Sr": "4 O at 2.40 Å [SrO₄ tetrahedron]", "Y": "6 O at 2.29 Å [YO₆ octahedron, angles 81 to 99°]", "O": "3 Y at 2.29 Å and 1 Sr at 2.40 Å"}, "shortest_distances_of_other_pairs_Å": {"Y–Y": 3.46}, "lowest_mixture_of_other_formulas": [{"formula": "Y2O3", "space_group": "Ia-3", "share_of_atoms": 0.714, "formation_energy_eV_per_atom": -3.871, "structure_is_from": "the Materials Project"}, {"formula": "SrO", "space_group": "Fm-3m", "share_of_atoms": 0.286, "formation_energy_eV_per_atom": -2.976, "structure_is_from": "the Materials Project"}], "energy_above_that_mixture_meV_per_atom": 16}, "measured": ["Measured on SrY2O4 (Pnma): band gap 6.1 eV (vacuum-ultraviolet reflectance).", "Measured on SrY2O4 (Pnma): density 5.28 g/cm³ (polycrystal, 298 K, 98.8% dense, geometric measurement).", "Measured on SrY2O4 (Pnma): density 5.28 g/cm³ (ceramic, 298 K, bulk density of sintered sample, 98.8% dense).", "Measured on SrY2O4 (Pnma): volume 14.58 Å³/atom (diffraction)."], "notes_on_the_results": {"notes": ["Through its 4 O, Sr shares corners with 12 Y. Through its 6 O, Y shares edges with 6 Y, and corners with 6 Sr.", "The crystal lies 26 meV per atom above another structure of this formula, a measured one (COD 2002282) in space group Pnma. That structure has a formation energy of −3.626 eV per atom and 14.6 Å³ per atom, and is listed with 28 atoms in its primitive cell. On its own mesh of k-points, that structure's gap is 4.3 eV in r²SCAN.", "No moments survive from a start with parallel spins.", "The band gap is indirect, from X to Γ. The least direct gap lies at Γ."]}, "run_times": {"relaxation_and_ground_state": ["The learned potential PET-MAD, first guess at the structure, which DFT may not use (14 atoms): 10 s on 4 vCPUs (Intel Xeon).", "r²SCAN single point, 2 runs (14 atoms): 9 s (4×4×4 k-mesh, spin-polarised) and 9 s (6×6×6 k-mesh) on 4 vCPUs (AMD EPYC).", "r²SCAN relaxation (14 atoms, 4×4×4 k-mesh, 4 steps): 10 s on 4 vCPUs (AMD EPYC).", "r²SCAN single point with band energies, 2 runs (14 atoms, 4×4×4 k-mesh): 8 s (bands at 20 k-points) and 13 s (bands at 5 k-points) on 4 vCPUs (AMD EPYC).", "Together these used 3.9 vCPU-minutes."]}}